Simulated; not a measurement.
{"formula": "CrMoS4", "space_group": "P-6m2", "property": "lattice thermal conductivity", "of": {"temperature_K": 300}, "method": {"name": "the phonons' Boltzmann equation with three-phonon, four-phonon and isotope scattering but none by electrons or spins, and wave-like tunnelling between branches, on forces from r²SCAN+rVV10", "program": "The DFT code, phono3py 4.13 and FourPhonon 1.3, with our own scripts for the force constants", "known_error": "In our test of r²SCAN+rVV10 near 300 K on 14 crystals of layers or chains, and none of molecules, it was typically a factor of 1.4 from the measured value, and mostly too high. None of those was a metal or a magnet, or held hydrogen."}, "notes": ["Cr and Mo are ordered here on sites with like surroundings, over which a real sample may mix them at random. The conductivity is the ordered model's. Scattering by disorder is left out, so the disordered alloy's may be several times lower, above all where it mixes unlike masses.", "The conductivity is a mean over directions, for the perfect lattice as it is at 0 K, whether or not that survives to this temperature.", "The force constants were fitted to the forces in 32 randomly displaced supercells, without the long-range forces of Born charges, which need a gap.", "Across weak bonds the value is the least sure: in three layered crystals, other random supercells moved it by 11 to 24%, and the ratio of the best direction to the worst by up to 37%.", "The strongest bonds set the cubic forces' share, which says little of a loosely held atom.", "The carriers' medians are weighted by the heat that each mode carries, and that of the free path needn't be the product of the other two. These medians follow whichever modes still carry the heat, so more scattering can raise them.", "The carriers' speed along a direction is only its part that way, and the figures that name no direction are of the mean.", "Branches are counted from the lowest at each wavevector.", "The phonons' mesh has 2,205 wavevectors, and a listed mode's share of the heat is that of all its equivalent wavevectors together. The modes nearest Γ also stand for the longer waves that the mesh misses, so their shares, and those of the lowest frequencies, depend on the mesh.", "The grains' walls are taken to scatter every phonon. The values by axis within one grain include tunnelling.", "An element's sites are numbered in the order in which the structure lists them.", "The heat capacity and the diffusivity too are the vibrations' alone.", "The supercells' electrons are smeared by 0.2 eV, which weakens any anomaly that comes from the Fermi surface.", "Wavevectors q are in the reciprocal axes of the conventional cell.", "The remaining notes are on the crystal's structure and ground state.", "r²SCAN+rVV10 can give a metal moments that are too large, or that the real one lacks, and can choose the wrong order."], "caution": "Some of these results are doubtful; see the notes after them.", "values": {"conductivity_W_per_m_K": 53, "conductivity_by_axis_W_per_m_K": {"a": 79, "b": 79, "c": 2.2}, "isotopically_pure_conductivity_W_per_m_K": 58, "conductivity_in_100_nm_grains_W_per_m_K": 24, "conductivity_by_axis_within_one_100_nm_grain_W_per_m_K": {"a": 36, "b": 36, "c": 0.7}, "frequency_below_which_heat_is_carried_in_100_nm_grains_cm-1": {"50%": 123, "90%": 191}, "percent_of_heat_by_the_lowest_three_branches_in_100_nm_grains": 50, "lattice_thermal_diffusivity_mm2_per_s": 27, "isochoric_heat_capacity_MJ_per_m3_K": 1.98, "heat_carriers": {"median_free_path_nm": 130, "median_speed_km_per_s": 3.8, "median_lifetime_ps": 25, "percent_of_heat_capacity_that_carries_half_the_heat": 4.4}, "heat_carriers_along_the_best_direction": {"median_speed_km_per_s": 3.3, "median_lifetime_ps": 24, "percent_of_heat_capacity_that_carries_half_the_heat": 2.7}, "heat_carriers_along_the_worst_direction": {"median_speed_km_per_s": 1.8, "median_lifetime_ps": 82, "percent_of_heat_capacity_that_carries_half_the_heat": 0.06}, "frequency_below_which_heat_is_carried_cm-1": {"50%": 99, "90%": 173}, "percent_of_heat_by_frequency_cm-1": {"0 to 40": 13, "40 to 60": 11, "60 to 80": 15, "80 to 100": 11, "100 to 120": 13, "120 to 140": 13, "140 to 160": 9, "160 to 180": 8, "180 to 200": 3, "over 200": 4}, "percent_of_heat_by_branch": {"1": 17, "2": 18, "3": 13, "4": 18, "5": 14, "6": 18, "7 to 18": 2}, "modes_that_carry_the_most_heat": [{"branch": 4, "at": "q = (1/21, 0, 1/5)", "equivalent_wavevectors": 12, "frequency_cm-1": 39, "speed_km_per_s": 6.0, "lifetime_ps": 92, "percent_of_heat": 2.3}, {"branch": 4, "at": "q = (1/21, 0, 0)", "equivalent_wavevectors": 6, "frequency_cm-1": 38, "speed_km_per_s": 6.3, "lifetime_ps": 100, "percent_of_heat": 1.5}, {"branch": 2, "at": "q = (1/21, 0, 1/5)", "equivalent_wavevectors": 12, "frequency_cm-1": 25, "speed_km_per_s": 3.8, "lifetime_ps": 130, "percent_of_heat": 1.4}, {"branch": 2, "at": "q = (1/21, 0, 0)", "equivalent_wavevectors": 6, "frequency_cm-1": 23, "speed_km_per_s": 4.0, "lifetime_ps": 220, "percent_of_heat": 1.3}, {"branch": 6, "at": "q = (2/21, 1/21, 2/5)", "equivalent_wavevectors": 24, "frequency_cm-1": 104, "speed_km_per_s": 6.0, "lifetime_ps": 30, "percent_of_heat": 1.2}, {"branch": 6, "at": "q = (2/21, 1/21, 1/5)", "equivalent_wavevectors": 24, "frequency_cm-1": 104, "speed_km_per_s": 6.0, "lifetime_ps": 29, "percent_of_heat": 1.1}, {"branch": 5, "at": "q = (1/21, 0, 2/5)", "equivalent_wavevectors": 12, "frequency_cm-1": 42, "speed_km_per_s": 5.2, "lifetime_ps": 61, "percent_of_heat": 1.1}, {"branch": 6, "at": "q = (1/7, 1/21, 2/5)", "equivalent_wavevectors": 24, "frequency_cm-1": 136, "speed_km_per_s": 5.5, "lifetime_ps": 29, "percent_of_heat": 0.9}], "heat_capacity_weighted_anharmonic_linewidth_percent_of_frequency": 0.28, "cubic_forces_at_classical_thermal_displacements_percent_of_harmonic": 12, "four_phonon_percent_of_heat_carrying_phonons_scattering": 4, "tunnelling_percent_of_conductivity": 0}, "structure": {"cell": {"a": 3.154, "c": 12.312}, "sites": [["Cr", "1a", 0, 0, 0], ["Mo", "1b", 0, 0, 0.5], ["S", "2h", "1/3", "2/3", 0.1173], ["S", "2i", "2/3", "1/3", 0.3732]], "relaxed_in": "r²SCAN+rVV10", "starting_structure": "a calculated one from the Open Quantum Materials Database"}, "ground_state": {"method": "r²SCAN+rVV10", "program": "dft", "energy_above_hull_meV_per_atom": 95, "magnetic_order": "antiferromagnetic"}, "notes_on_the_results": {"notes": ["The forces are those of the antiferromagnetic state that was calculated, at 0 K. Its spins then have less symmetry than the crystal, so the fit averages the force constants over their domains, and misses the harmonic forces by 3.3%. Heat that the spins carry is left out, and so is their scattering of phonons. That scattering would lower the lattice's part, above all where the spins are disordered.", "In r²SCAN+rVV10 the crystal has no gap, or one of under 0.1 eV. Heat that electrons carry, which is most of a good metal's, is left out, and so is their scattering of phonons. In our test, InAs, InSb and black phosphorus, whose calculated gaps are under 0.1 eV, came within 13% of their measured conductivities. Cu, TiC and θ-TaN came within 15% of the lattice's part in published calculations that have that scattering, but W was 4 times as high. Al was about 2 to 3.5 times as high as published even without it. TiN, HfN, TaC and NbC, which were checked for their high values, were 4 to 9 times as high as published lattice parts.", "The conductivity would be 5% higher without four-phonon scattering, and 21% lower in the relaxation-time approximation.", "Our own correction for the longest sound waves, which phono3py's mesh samples poorly, gives 4% of the conductivity.", "By the fitted force constants, the lowest optical mode at Γ is 26 cm⁻¹, moving the atoms mostly perpendicular to c, with 49% of its kinetic energy on S (32% on S1 and 17% on S2), 26% on Cr and 25% on Mo; and the lowest mode of the waves that double the cell, at A, is 17 cm⁻¹, moving the atoms mostly perpendicular to c, with 60% of its kinetic energy on Mo and 40% on S (40% on S2). Under 40 cm⁻¹ the fit can be off by tens of cm⁻¹, and can hide a weak instability. A mode can be low because its atoms are heavy, so these shares needn't show which atom is held most loosely.", "A separate calculation of its harmonic spectrum, by frozen waves, found no imaginary mode at its own wavevectors.", "The remaining notes are on the crystal's structure and ground state.", "A non-collinear magnetic order, of which none was calculated, is likely to be lower.", "The ground state's bands, in r²SCAN+rVV10, touch or overlap only slightly, and that functional can close a real gap."]}, "run_times": {"this_property": ["Drawing of randomly displaced supercells: 1 s on 4 vCPUs (AMD EPYC).", "r²SCAN+rVV10 single point, 36 runs (spin-polarised): from 40 s (72 atoms, 12 k-points) to 7.6 min (120 atoms, 36 k-points) on 16 vCPUs (AMD EPYC), summing to 85 min.", "phono3py and FourPhonon, phonon Boltzmann transport with three-phonon scattering and randomly sampled four-phonon processes, after a fit of force constants to given forces (6 atoms, 2,205 three-phonon q-points): 4.3 min on 16 vCPUs (AMD EPYC).", "Together these used 24 vCPU-hours."]}}